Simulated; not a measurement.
{"formula": "CaF2", "space_group": "Fm-3m", "property": "sound speeds, the Debye temperature, and rough estimates of the thermal conductivity", "method": {"name": "Christoffel's equation for sound, starting from the crystal as relaxed in BLYP", "program": "dft", "run_in": "BLYP", "by_quantity": ["Debye temperature, longitudinal speed of sound, transverse speed of sound: BLYP, from the elastic constants"], "in_general": "The elastic constants, from strained cells in the ground state's own method, give the speeds and the Debye temperature. Cahill's model gives the conductivity of a glass, and Slack's formula a rough one for the crystal, with no scattering calculated and the anharmonicity guessed from Poisson's ratio. In our test on 51 measured crystals, with r²SCAN's elastic constants, Slack's was typically off by a factor of 2.6, either way. The ground state's own program gives the stresses. Our own scripts fit the elastic constants to them, and apply the published formulas."}, "values": {"longitudinal_sound_speed_of_a_polycrystal_in_km/s": 6.42, "shear_sound_speed_of_a_polycrystal_in_km/s": 3.5, "Debye_mean_of_the_sound_speeds_in_km/s": 3.86, "highest_sound_speed_in_any_direction_in_km/s": 7.06, "lowest_sound_speed_in_any_direction_in_km/s": 3.03, "acoustic_impedance_of_a_polycrystal_in_MRayl": 19.5, "Debye_temperature_from_the_elastic_constants_in_K": 474, "least_lattice_thermal_conductivity_at_300_K_by_Cahill's_model_in_W/(m_K)": 1.08, "lattice_thermal_conductivity_at_300_K_by_Slack's_formula_in_W/(m_K)": 11.5}, "structure": {"cell": {"a": 5.55}, "sites": [["Ca", "4a", 0, 0, 0], ["F", "8c", 0.25, 0.25, 0.25]], "relaxed_in": "BLYP", "starting_structure": "a measured one from the Crystallography Open Database"}, "notes_on_the_results": {"notes": ["Sound, from the elastic constants by the DFT code's BLYP: in a polycrystal 6.42 km/s lengthwise and 3.50 in shear, from a bulk modulus of 75.8 GPa, a shear modulus of 37.1 GPa and a density of 3.03 g/cm³. Its acoustic impedance is 19.5 MRayl.", "The three waves' speeds in km/s are 7.06, 3.03 and 3.03 along a. Over all directions they range from 3.03 to 7.06.", "Debye temperature: 474 K, from a mean speed of 3.86 km/s, which is over the single crystal's directions and weights the slowest waves most.", "Cahill's model gives 1.08 W/(m K) at 300 K for the conductivity that its lattice would have as a glass, which is roughly the least that it could have.", "Slack's formula gives 11 W/(m K) at 300 K, for 3 atoms in the primitive cell and a Grüneisen parameter of 1.71, which is only guessed from Poisson's ratio, 0.29. No scattering of phonons was calculated."]}, "run_times": {"this_calculation": ["BLYP relaxation in a fixed cell for the elastic constants, 2 runs (3 atoms, 432 k-points, 2 steps): 8 s each on 4 vCPUs (Intel Xeon)."]}}